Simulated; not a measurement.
{"material": "amorphous AlBN₂ on InGaAs₂", "family": "amorphous insulators on silicon, germanium and other cubic channels", "design": {"channel": "InGaAs2", "host": "B", "guest": "Al", "share": 0.5, "nitrogen": 1}, "what": "band alignment of amorphous AlBN₂ and InGaAs₂(001), as the mean of 10 stacks", "method": "A stack is periodic, with two abrupt interfaces on InGaAs₂(001), and has no native oxide, interlayer, hydrogen or fixed charge. Both of the channel's faces end in Ga and In. The insulator has just enough extra anions to take the electrons of the faces' cut bonds. The channel is an unstrained, ordered cell of eight atoms, and not a random alloy. The insulator was melted and quenched between the faces by the learned potential PET-MAD, with every mass set to 25 u, under restraints that keep the channel whole, its back bonds free of anions, the anions apart and the film unpolarised. Then r²SCAN relaxed it for up to about eight steps at one k-point, with the channel's inner planes held, and lined up the two sides by the potentials at their atoms. The insulator's edges are medians over 6 cells of the glass alone, which PET-MAD quenched and r²SCAN relaxed. They are from PBE0 with 1/ε∞ of exact exchange, in one snapshot of PET-MAD's zero-point and 300 K vibrations. The channel's edges are HSE06's at r²SCAN's lattice, with the valence edge raised as spin–orbit coupling raises r²SCAN's. The code is our DFT code, but for the channel's lattice and spin–orbit shift and the glass's ε∞, which are VASP's. The optical permittivity is from r²SCAN in VASP.", "check_against_measurements": {"summary": "This method failed its check, against internal photoemission from one group on 12 channels and photoemission from seven groups on silicon. Between channels, a change in the insulator's conduction edge over the channel's valence edge was 0.68 eV off (root mean square), where 0.5 was allowed and predicting no change gives 0.70. A change of insulator was 0.69 eV off for electrons, against 0.64, and 0.87 for holes, against 0.92. Without silica, both were about twice as far off as predicting no change. Against internal photoemission, the conduction edges of insulators other than silica lay 0.5 eV too low on silicon, on average, and 0.5 eV too high on germanium. Barriers for holes were 0.7 eV too high on average, and Al₂O₃'s and HfO₂'s on silicon 0.9 to 2.3 eV too high. Nine of the alloy channels weren't compared, SiGe among them. The channel's gap, which the barrier for electrons subtracts, is unchecked, as are the density, the permittivity and the bonds.", "properties": {}}, "caveats": ["The potential feels no long-range field, and it sets where the ions near the interface end up, and so the interface's dipole. Melting eight pairs again in r²SCAN moved their mean barriers by up to 0.7 eV, and the standard errors leave that out.", "A stack has a gap if r²SCAN gives it over 0.3 eV at its one k-point. The others are averaged in, and the mean is unsound if they are the majority.", "By our own rule, a cell is partly crystallised if its cations' strongest Bragg peak is over half a perfect crystal's. Glassy ones have 0.15 to 0.4 of it, and some lie between.", "The hybrid's gaps of these glasses can miss those of real films by about 2 eV either way. Silica's is 9.9 eV against a measured 8.9 (Afanas'ev and Stesmans, 2000)."], "percent_of_stacks_with_a_gap": 40.0, "channel_gap_ev": 0.52, "values": {"electron_barrier_ev": null, "hole_barrier_ev": null, "insulator_gap_ev": 4.652, "density_g_cm3": 2.497, "optical_permittivity": 3.812}, "standard_errors_of_sampling": {"electron_barrier_ev": 0.14, "hole_barrier_ev": 0.139, "insulator_gap_ev": 0.121, "density_g_cm3": 0.034, "optical_permittivity": 0.054}, "standard_deviation_between_stacks_ev": 0.395, "with_the_glass_edges_from": {"r2scan": {"electron_barrier_ev": null, "hole_barrier_ev": null}, "hse06": {"electron_barrier_ev": null, "hole_barrier_ev": null}, "dielectric_dependent_pbe0_at_rest": {"electron_barrier_ev": null, "hole_barrier_ev": null}}, "partly_crystallised_but_counted_with_the_rest": {"stacks": "0 of 10", "cells_of_the_glass": "0 of 6"}, "definitions": "The barrier for holes is the channel's valence edge less the insulator's, and that for electrons is the insulator's conduction edge less the channel's. By our own rule, the glass's valence edge passes over one filled level for every 20 anions, which in oxides usually puts it 0.2 to 0.7 eV under the highest, and with nitrogen can put it further. Its conduction edge passes over up to as many empty levels that are spread over fewer than ten atoms.", "notes_on_the_results": {"why_null": "Most of this design's stacks have no gap, so charge can cross their interfaces and pin the line-up. The mean barriers are left null, as are those of each stack with no gap."}, "run_times": ["r²SCAN and HSE06 on the channel's crystal in our DFT code (8 atoms): 279 s on 16 vCPUs (AMD EPYC).", "melt, quench and vibrations of the glass with PET-MAD, 6 runs (148 atoms): 2,502 to 3,909 s each on 4 vCPUs (AMD EPYC, Intel Xeon).", "r²SCAN relaxation of the glass in our DFT code, 6 runs (148 atoms): 142 to 265 s each on 16 vCPUs (AMD EPYC, Intel Xeon).", "levels of the glass in our DFT code, once with HSE06 and twice with dielectric-dependent PBE0, 6 runs (148 atoms): 156 to 377 s each on 16 vCPUs (AMD EPYC, Intel Xeon).", "melt and quench of the insulator on the channel with PET-MAD, 10 runs (308 atoms): 1,417 to 2,510 s each on 16 vCPUs (AMD EPYC).", "r²SCAN relaxation of the stack in our DFT code, 10 runs (308 atoms): 220 to 495 s each on 16 vCPUs (AMD EPYC, Intel Xeon)."]}